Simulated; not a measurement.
{"formula": "YbBi2O4", "space_group": "P2_1/m", "property": "relaxed structure and formation energy", "method": {"name": "r²SCAN+rVV10", "program": "dft", "known_error": "On layered crystals in our tests, it missed measured formation enthalpies by 0.08 eV per atom and volumes by 1.9% on average. Its competing phases and elements may have used any of our builds. Put on one zero, their energies agreed within 0.13 meV per atom in nine of ten, but about one magnetic run in fifty ended in another state."}, "notes": ["The values with spin–orbit coupling rest on a further run, with no atom moved and the spins started along c. All the others leave it out. In our tests on four compounds of Pb, formation energies lay 0.12 eV per atom below measured enthalpies on average without the coupling, and 0.03 below with it.", "The hull is built from a list of measured and predicted phases of these elements, in the same method. Most of those were relaxed by a learned potential and then loosely by DFT, which in a few left the potential's cell as it was.", "Without spin–orbit coupling, which lowers free atoms of Tl, Pb, Bi and Po, the cohesive energy is too high.", "The states at the Fermi level are averaged over about 0.1 eV.", "A label such as Bi1 counts that element's sites, in the structure's order.", "The formation energy is relative to fcc Yb, rhombohedral Bi and O₂ molecules.", "r²SCAN binds trivalent Yb too weakly, by about 0.6 eV for each Yb atom beyond its usual error, and divalent YbCl₂ by 0.4, in our tests against measurement. It also puts Yb's filled 4f levels too high, which narrows the gap of a compound of divalent Yb or closes it.", "r²SCAN+rVV10 can give a metal moments that are too large, or that the real one lacks, and can choose the wrong order."], "caution": "Some of these results are doubtful; see the notes after them.", "structure": {"cell": {"a": 6.148, "b": 3.893, "c": 9.678, "beta": 102.26}, "sites": [["Yb", "2e", 0.2371, 0.25, 0.4774], ["Bi", "2e", 0.0027, 0.25, 0.8354], ["Bi", "2e", 0.5083, 0.25, 0.1809], ["O", "2e", 0.1582, 0.25, 0.2273], ["O", "2e", 0.5761, 0.25, 0.4063], ["O", "2e", 0.6602, 0.25, 0.8957], ["O", "2e", 0.9752, 0.25, 0.6136]], "relaxed_in": "r²SCAN+rVV10", "before_relaxation": {"source": "a guess, made by putting other elements into another crystal's structure, and relaxing or resizing it with learned potentials", "space_group": "C2/m", "cell": {"a": 19.351, "b": 4.204, "c": 6.073, "beta": 96.72}, "sites": [["Yb", "4i", 0.2372, 0, 0.2533], ["Bi", "4i", 0.1, 0, 0.8318], ["Bi", "4i", 0.4135, 0, 0.6918], ["O", "4i", 0.1116, 0, 0.205], ["O", "4i", 0.2084, 0, 0.8696], ["O", "4i", 0.3071, 0, 0.5803], ["O", "4i", 0.4074, 0, 0.047]]}}, "values": {"formation_energy_eV_per_atom": -1.943, "energy_above_hull_meV_per_atom": 123, "cohesive_energy_eV_per_atom": 4.62, "band_gap_eV": 0.0, "states_at_fermi_level_per_eV_per_atom": 0.71, "unenhanced_sommerfeld_coefficient_mJ_per_K2_per_mol_of_atoms": 1.68, "density_g_per_cm3": 9.61, "volume_Å3_per_atom": 16.17, "magnetic_order": "ferromagnetic", "kind_of_order_is_decided_in_this_method": false, "net_moment_μB_per_formula_unit": 0.5, "formation_energy_with_spin_orbit_eV_per_atom": -1.856, "band_gap_with_spin_orbit_eV": 0.0, "states_at_fermi_level_with_spin_orbit_per_eV_per_atom": 0.73, "dimensions_of_bonding": 2, "is_polar": false, "nearest_neighbours_Å": {"Bi–O": 2.12, "Yb–O": 2.29}, "neighbours": {"Yb": "7 O at 2.29 to 2.41 Å", "Bi1 and Bi2": "4 O at 2.12 to 2.30 Å [BiO₄, all to one side, with angles of 71 to 124°]", "O1": "3 Bi (2 at 2.21 and 1 at 2.29 Å) and 1 Yb at 2.37 Å", "O2 and O4": "1 Bi at 2.12 to 2.13 Å and 3 Yb at 2.29 to 2.41 Å", "O3": "3 Bi (2 at 2.25 and 1 at 2.30 Å)"}, "shortest_distances_of_other_pairs_Å": {"Yb–Yb": 3.61, "Yb–Bi": 3.61, "Bi–Bi": 3.61}, "lowest_mixture_of_other_formulas": [{"formula": "Bi2O3", "space_group": "P2_1/c", "share_of_atoms": 0.595, "formation_energy_eV_per_atom": -1.346, "structure_is_from": "the Materials Project"}, {"formula": "Yb2O3", "space_group": "Ia-3", "share_of_atoms": 0.357, "formation_energy_eV_per_atom": -3.543, "structure_is_from": "the Materials Project"}, {"formula": "Bi", "share_of_atoms": 0.048}], "energy_above_that_mixture_meV_per_atom": 123}, "notes_on_the_results": {"notes": ["DFT reaches this structure both by itself and after a learned potential has taken the relaxation's first steps. No distortion of lower symmetry was looked for, except any that an order of spins or orbitals brings, so the crystal may be unstable against one.", "The crystal's relaxation began in space group C2/m with 14 atoms in the primitive cell, and didn't keep that symmetry.", "Through its 7 O, Yb shares edges with 6 Yb and 3 Bi, and corners with 3 Bi. Through its 4 O, Bi1 shares edges with 2 Yb and 2 Bi, and corners with 1 Yb and 2 Bi (Bi–O–Bi 124°). Through its 4 O, Bi2 shares edges with 1 Yb and 2 Bi, and corners with 2 Yb and 2 Bi (Bi–O–Bi 119°).", "The strongest bonds, judged by their lengths, form layers, and the shortest contact between those is Bi–O at 3.10 Å.", "Another structure of this formula, one built by analogy with a form of SrBi₂O₄, in space group C2/m, lies 12 meV per atom above the crystal.", "The magnetic order is undecided, since the lowest states are too close to rank with confidence.", "With an open 4f shell on Yb, the crystal may really have a gap: in our tests r²SCAN left none in NaYbS₂, to which HSE06 gave 2.2 eV."]}, "run_times": {"relaxation_and_ground_state": ["The learned potential PET-MAD, first guess at the structure, which DFT may not use (14 atoms): 9 s on 4 vCPUs (AMD EPYC).", "r²SCAN+rVV10 single point, 2 runs (14 atoms, 36 k-points, spin-polarised): 24 to 52 s each on 4 vCPUs (Intel Xeon).", "r²SCAN+rVV10 single point, 37 runs: from 8 s (14 atoms, 128 k-points, light settings) to 1.8 min (28 atoms, 64 k-points, spin-polarised, light settings) on 16 vCPUs, summing to 20 min.", "r²SCAN+rVV10 relaxation, 14 runs (spin-polarised): from 25 s (14 atoms, 80 k-points, 6 steps) to 11 min (28 atoms, 192 k-points, 21 steps) on 16 vCPUs, summing to 47 min.", "r²SCAN+rVV10 single point with band energies (14 atoms, 432 k-points, bands at 535 k-points, spin-polarised): 88 s on 16 vCPUs (Intel Xeon).", "r²SCAN+rVV10 single point with density of states (14 atoms, 96 k-points, 768-point k-mesh for the density of states, spin-polarised): 20 s on 16 vCPUs (AMD EPYC).", "r²SCAN+rVV10+SOC single point with density of states (14 atoms, 96 k-points, 768-point k-mesh for the density of states): 3.5 min on 16 vCPUs (Intel Xeon).", "Together these used 19 vCPU-hours."]}}